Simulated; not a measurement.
{"formula": "Ta2O5", "space_group": "C2", "property": "infrared spectrum", "method": {"name": "r²SCAN, from the harmonic vibrations at Γ and the Born charges", "program": "our DFT code", "known_error": "In our tests of r²SCAN on 200 measured infrared and Raman lines of 41 crystals, half of the frequencies were within 1.6% and nine in ten within 7%, soft ones worst, but no intensity was compared with a measurement."}, "notes": ["By symmetry, the optical modes are 9A + 9B, seen in both Raman and infrared spectra.", "The values leave out spin–orbit coupling.", "The remaining notes are on the crystal's structure and ground state.", "The gap in r²SCAN is typically 20 to 30% too narrow, by our tests."], "caution": "Some of these results are doubtful; see the notes after them.", "structure": {"cell": {"a": 6.028, "b": 5.129, "c": 5.768, "beta": 118.21}, "sites": [["Ta", "4c", 0.1906, 0, 0.7938], ["O", "2a", 0, 0.7608, 0], ["O", "4c", 0.0751, 0.3295, 0.8522], ["O", "4c", 0.1751, 0.9763, 0.4597]], "relaxed_in": "r²SCAN", "starting_structure": "a calculated one from the Materials Project"}, "values": {"infrared_active_lines": 18, "strongest_line_cm-1": 405, "its_intensity_km_per_mol": 2171, "total_intensity_km_per_mol": 7476, "highest_polar_longitudinal_frequency_cm-1": 831, "lines": [{"frequency_cm-1": -21, "symmetry": "B (⊥ b)", "relative_intensity": 22, "raman_active": true, "kinetic_energy": "O 58%, Ta 42%"}, {"frequency_cm-1": 118, "symmetry": "A (∥ b)", "relative_intensity": 0, "raman_active": true, "kinetic_energy": "Ta 98%"}, {"frequency_cm-1": 209, "symmetry": "B (⊥ b)", "relative_intensity": 32, "raman_active": true, "kinetic_energy": "O 90%"}, {"frequency_cm-1": 230, "symmetry": "B (⊥ b)", "relative_intensity": 15, "raman_active": true, "kinetic_energy": "Ta 51%, O 49%"}, {"frequency_cm-1": 262, "symmetry": "A (∥ b)", "relative_intensity": 0, "raman_active": true, "kinetic_energy": "O 54%, Ta 46%"}, {"frequency_cm-1": 290, "symmetry": "A (∥ b)", "relative_intensity": 3, "raman_active": true, "kinetic_energy": "Ta 53%, O 47%"}, {"frequency_cm-1": 343, "symmetry": "B (⊥ b)", "relative_intensity": 17, "raman_active": true, "kinetic_energy": "O 94%"}, {"frequency_cm-1": 405, "symmetry": "B (⊥ b)", "relative_intensity": 100, "raman_active": true, "kinetic_energy": "O 83%, Ta 17%", "motion": "stretches Ta–O"}, {"frequency_cm-1": 416, "symmetry": "A (∥ b)", "relative_intensity": 38, "raman_active": true, "kinetic_energy": "O 89%"}, {"frequency_cm-1": 468, "symmetry": "A (∥ b)", "relative_intensity": 6, "raman_active": true, "kinetic_energy": "O 97%"}, {"frequency_cm-1": 514, "symmetry": "B (⊥ b)", "relative_intensity": 12, "raman_active": true, "kinetic_energy": "O 97%", "motion": "stretches Ta–O"}, {"frequency_cm-1": 542, "symmetry": "A (∥ b)", "relative_intensity": 9, "raman_active": true, "kinetic_energy": "O 98%", "motion": "stretches Ta–O"}, {"frequency_cm-1": 559, "symmetry": "A (∥ b)", "relative_intensity": 1, "raman_active": true, "kinetic_energy": "O 97%", "motion": "stretches Ta–O"}, {"frequency_cm-1": 580, "symmetry": "B (⊥ b)", "relative_intensity": 48, "raman_active": true, "kinetic_energy": "O 95%", "motion": "stretches Ta–O"}, {"frequency_cm-1": 701, "symmetry": "B (⊥ b)", "relative_intensity": 3, "raman_active": true, "kinetic_energy": "O 99%", "motion": "stretches Ta–O"}, {"frequency_cm-1": 726, "symmetry": "A (∥ b)", "relative_intensity": 17, "raman_active": true, "kinetic_energy": "O 99%", "motion": "stretches Ta–O"}, {"frequency_cm-1": 754, "symmetry": "A (∥ b)", "relative_intensity": 9, "raman_active": true, "kinetic_energy": "O 97%", "motion": "stretches Ta–O"}, {"frequency_cm-1": 779, "symmetry": "B (⊥ b)", "relative_intensity": 11, "raman_active": true, "kinetic_energy": "O 99%", "motion": "stretches Ta–O"}]}, "ground_state": {"method": "r²SCAN", "program": "our DFT code", "energy_above_hull_meV_per_atom": 413, "magnetic_order": "none"}, "repeats": [{"of": "the infrared spectrum", "report": ["The force constants were calculated again, by displacements in VASP with r²SCAN, on the first calculation's structure, with no atom relaxed again. The highest mode lies at 786 cm⁻¹. The lowest lies at 13i, which is within the noise that a first run is allowed too. The line at 405 cm⁻¹ moves to 409. The strengths rest on Born charges from finite fields in VASP with r²SCAN. The strongest line, at 409 cm⁻¹ and of symmetry B, has 2150 km/mol for each formula unit. All the infrared modes together have 7476, or 95.14 km/mol for each Å³. The strongest has 29% of the whole spectrum's strength."]}], "notes_on_the_results": {"notes": ["The Born charges, as means over directions and each element's atoms, are 5.80 for Ta and −2.32 for O.", "The lines are at their harmonic, transverse frequencies, and a negative one is imaginary. Stability away from Γ wasn't calculated. Intensities are areas, averaged over directions and for a mole of the formula as it's written. A relative one has the largest as 100. Brackets give the direction of the field that is absorbed. Only the main shares of the kinetic energy are given. A line with no motion named may still stretch bonds.", "The lowest vibration at Γ, at 21i cm⁻¹, is too near zero to tell whether the crystal would distort.", "The remaining notes are on the crystal's structure and ground state.", "The crystal lies 413 meV per atom above another structure of this formula, one built by analogy with a form of Nb₂O₅, in space group C2/c."]}, "run_times": {"this_property": ["Our DFT code, r²SCAN DFPT Γ-point phonons, permittivity and Born charges with their ground state (7 atoms, 128 k-points, further k-points of its own for the field's response): 26 s on 4 vCPUs (Intel Xeon 6975P-C).", "Our DFT code, r²SCAN DFPT Γ-point phonons with their ground state (7 atoms, 486 k-points): 1.9 min on 4 vCPUs (Intel Xeon Platinum 8488C).", "Together these used 9.3 vCPU-minutes."]}}